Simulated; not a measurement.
{"formula": "Zn2P2S6", "space_group": "P-1", "property": "effective masses", "method": {"name": "r²SCAN+rVV10 without spin–orbit coupling or phonons, as the bare bands' conductivity masses, averaged over each edge's carriers at 300 K", "program": "The DFT code and BoltzTraP2 26.3.1", "known_error": "In our tests against HSE06 with spin–orbit coupling, r²SCAN's mean masses were 8% off for the electrons of 12 semiconductors and 13% off for the holes of nine, which were mostly too light."}, "notes": ["A carrier's mass is the harmonic mean over directions.", "The distance to the next band is the least at one k-point, among the states within 0.1 eV of the edge.", "Coordinates of k are in the reciprocal axes of the conventional cell.", "The remaining notes are on the crystal's structure and ground state.", "The gap in r²SCAN+rVV10 is typically 20 to 30% too narrow, by our tests."], "structure": {"cell": {"a": 5.964, "b": 6.075, "c": 7.211, "alpha": 99.45, "beta": 104.28, "gamma": 118.54}, "sites": [["Zn", "2i", 0.1631, 0.2561, 0.3784], ["P", "2i", 0.4621, 0.9334, 0.3346], ["S", "2i", 0.0854, 0.854, 0.19], ["S", "2i", 0.2476, 0.7691, 0.7253], ["S", "2i", 0.5046, 0.3922, 0.7094]], "relaxed_in": "r²SCAN+rVV10", "starting_structure": "a calculated one from the Alexandria database"}, "values": {"electron_mass_mₑ": 0.87, "electron_masses_by_direction_mₑ": {"at 5° from b": 0.55, "at 25° from the normal to the bc plane": 0.87, "at 5° from the normal to the ab plane": 2.0}, "electron_mass_within_layers_mₑ": 0.67, "electron_density_of_states_mass_mₑ": 1.6, "effective_density_of_conduction_states_at_300_K_per_cm3": 4.9e+19, "conduction_bottom_at": "near k = (0.63, −0.29, 0.03)", "distance_to_the_next_conduction_band_eV": 0.06, "hole_mass_mₑ": 1.1, "hole_masses_by_direction_mₑ": {"at 20° from [11−1]": 0.73, "at 21° from [111]": 1.0, "at 23° from a": 2.3}, "hole_mass_within_layers_mₑ": 1.1, "hole_density_of_states_mass_mₑ": 1.6, "effective_density_of_valence_states_at_300_K_per_cm3": 5.1e+19, "valence_top_at": "zone-boundary point k = (0.5, 0, −0.5)", "distance_to_the_next_valence_band_eV": 0.38}, "ground_state": {"method": "r²SCAN+rVV10", "program": "dft", "energy_above_hull_meV_per_atom": 1, "magnetic_order": "none"}, "run_times": {"this_property": ["r²SCAN+rVV10 single point with band energies, 5 runs (10 atoms, 48 k-points): from 7 s (bands at 123 k-points) to 11 s (bands at 320 k-points) on 16 vCPUs (AMD EPYC), summing to 46 s.", "r²SCAN+rVV10 single point with band energies (10 atoms, 48 k-points, bands at 1 k-point): 8 s on 4 vCPUs (AMD EPYC).", "BoltzTraP2, band interpolation and Boltzmann transport (10 atoms, 5 bands, 630 irreducible k-points): 13 s on 4 vCPUs (AMD EPYC).", "Together these used 14 vCPU-minutes."]}}